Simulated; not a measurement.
{"film": "Mo", "face": "Mo(110)", "precursor": "Mo(CO)6", "co_reactants": ["CH3CH2OH"], "about": "A calculated cycle of thermal atomic layer deposition (ALD), in growth on one face of the film itself, so it says nothing of nucleation on another material. Its values are calculated, and use a measurement only where they say so. The precursor and the process may never have been tried, and volatility wasn't calculated. * marks an adsorbed species, (g) a gas and (s) a solid. Formulas show which atoms are joined, and no multiple bonds.", "caveat": "In rev-vdW-DF2's tests of this slab with Cl, CO and an adatom, a finer k-mesh than the energies' moved an energy of adsorption by up to 0.03 eV (1.5%), a wider cell (where the site was the same) by 0.02 eV (0.8%), and more held layers by 0.02 eV (0.9%), where the percentages are of those energies' mean size.", "series": ["Thermal ALD on Mo(110) with CH3CH2OH, in which the metal's precursor changes", "Thermal ALD on Mo(110) from Mo(CO)6, in which the co-reactant changes", "Thermal ALD from Mo(CO)6 and CH3CH2OH, in which the film or its face changes"], "conditions": "Mo(CO)6 at 10 Pa for 2 s, then CH3CH2OH at 100 Pa for 10 s, each followed by 5 s in vacuum.", "method": {"slab": "The slab was cut from the crystal at rev-vdW-DF2's lattice (a = 3.149 Å), and is 6.7 Å thick, with its lowest 50% of atoms held.", "dft": "Plane-wave PAW DFT in our DFT code. Each adsorbed fragment and each step was calculated alone on a slab about 11 to 14 Å wide. Learned potentials proposed poses and paths, and rev-vdW-DF2 gave the structures and the adsorbates' harmonic vibrations. r²SCAN+rVV10, optB88-vdW and RPBE are single points on those. optB88-vdW is close kin to rev-vdW-DF2, so their agreement shows little. RPBE has no dispersion, and can leave a molecule unbound on those structures, which acts as a false barrier to its landing, so its kinetics means little for bulky precursors.", "network": "The steps were listed by rule: the loss of each ligand, the scissions of small fragments, chosen transfers of H and of ligands, and the ways to volatile products. A step outside that list may be faster. A metal complex or silane that any of our cycles doses is taken only in the pose in which it lands, even where a step makes it on the face. Some have a form that is lower by 0.2 to about 2 eV, so such a step can be far too slow. A larger ligand breaks down only by the one or two routes that a rough search with the learned potential PET-MAD found easiest, and takes H in one order. That choice matters: for one Ru precursor, adding other cycles' carbon fragments cut the growth 7 to 600 times, and the precursor's own deposition thousands of times.", "rates": "Harmonic transition-state theory, on the adsorbates' own modes less a saddle's lowest, with those under 50 cm⁻¹ raised to that, and ideal gases with their full entropy. There's no tunnelling, and equivalent paths count once. Diffusion and a molecule's landing in its adsorbed state are assumed to have no barrier. An atom joins or leaves a solid, with no barrier, as a bare adatom. On a flat face a lone one usually lies well above the solid, so the last ligand may leave more easily at a real step or island. A metal atom can also do so with one of the face's O, as at a kink, and in a further run with one halogen. Either can give etching, which may or may not be real. Where DFT's layers of a compound film's own elements, or of Al or Zn, gather into islands, atoms also pass straight between those and the solids, which can speed etching as well as growth, though a step's values are a lone adatom's. Other atoms first have to leave theirs.", "simulation": "Our own mean-field rate equations, with 15 sites a nm² and nothing fitted to measurements, ran from the clean face for up to 100 cycles. Residues can go on building up for thousands, so even a growth that isn't marked as still changing may later fall, or stop. By-products never return, one with a metal, Si or B but no C or H leaves no faster than its vapour pressure in that functional allows (where it isn't also a reactant, and the calculated solids and 100 Pa of O2 can make it up; RPBE's is often many powers of ten above the others', and can give false etching), and the face keeps its structure. In a cycle, residues stay on top and block the face, and a solid that their chemical potentials favour is only noted. The precursor was also run by itself, on the steps that all its cycles on this face share, and once more with its metal's carbides, nitrides, oxides and phosphides free to grow and one atomic layer of the film within reach. Any carbon of its own can also become graphite, with no barrier, in a third such run, and in no other. In those three its own O, and its N except on a nitride, are crowded as its other fragments are. No other solid has a surface of its own, so the model can miss the growth of an oxide that ends a real window. The cycles ended sooner only where they repeated exactly, or were very slow to integrate. Any others are marked as still changing if their deposit varied by over 5% plus 0.005 atoms a nm² in the last 30, unless they swing. A swing's mean can depend on the time steps. Bare foreign adatoms that are under 1e-20 a site name no solid, unless the face also holds islands of them, or bare carbon chains.", "crowding": "A fragment's binding weakens as in DFT's layers of it, or of one with the same two or more atoms other than H, and steeply beyond the densest, which a small cell can make too sharp for a large ligand. Any other, and NH3, is raised by the layer's spreading pressure times its van der Waals footprint, and if it's volatile by at most its binding. Any attraction in DFT's layers is left out, unless single atoms gather into islands. A gas with a calculated vapour pressure counts as volatile above 1e-4 Pa, a sharp switch that can itself start or stop the growth. Only this cycle's own layers lend their curves, so another cycle on this face may crowd the same fragment differently. A molecule that may lie on top of the layer takes almost no room, so one that evaporates slowly can pile up past a layer. A metal complex's saddle is raised as its reactants are, and any other by the mean of its two sides. There are no hydrogen bonds between unlike species, so NH3 and H2O are hindered too much. In 5678 of our rev-vdW-DF2 calculations of a fragment or a saddle in a layer of another, made after this rule was chosen, the mean rise was 0.52 eV, and 0.80 eV by this rule, whose mean error was 0.50 eV (77% of the rises' mean size). 40% of those layers were of O, CO, Cl or F, and 75% on pure metals. A full layer can jam, since a step's products need their whole size in it, which can give a false lack of growth. Growth can be very sensitive to those sizes: making one residue 7% smaller cut one cycle's a hundredfold, and giving fragments that differ only in H their own sizes, in place of one, moved some onsets by over 200 K, in several functionals alike. The model also assumes that H crowds only H, that bare metal atoms crowd only each other, that a co-reactant's own O, N, halogen, Si, B, Al or Zn species crowd only each other (but for O beside a halide or oxide precursor), and that all the rest crowd each other. In DFT's layers those groups do crowd each other. The assumption stands in for a real layer's defects and for reactions on top of it, so the groups' amounts can add up to more than a real face holds. One further run has a single group. Where a layer was calculated in two cells, and its lone fragment binds more strongly in the wider one than in the narrower, that gain is left out, as is any smaller repulsion."}, "checks_against_measurements": ["This model missed our pass mark against published processes (70% of each outcome right, and temperatures within 50 K, better than guessing their median and 75% in order). So did an earlier version, whose cases guided its changes. It ran at its own doses, on flat faces, and is fitted to no case, but wasn't built blind to any. Growth counted, self-limited or not, at any temperature that the paper tried, unless one foreign solid stayed favoured. The figures are rev-vdW-DF2's. Its new cases are too few for a pass. Of 6 processes that grew the metal, it grew it in 3, but all of those are just old cases with one more dose. In 6 that grew an oxide or a nitride, it grew no metal, but nothing else either. For 7 precursors, its temperatures of decomposition were a mean 219 K from the published ones (42% of the absolute temperature; +162 K with its sign), or 120 K (23%; +40 K) if their carbon can become graphite, against 85 K for guessing their median. Many of the published ones are only upper bounds, and one is disputed. On the old cases, which are no test of the changes, it grew the metal in 19 of the 24 that did (RPBE in 4, and rev-vdW-DF2 in 2 if every adsorbate crowds every other), and wrongly in 3 of the 11 that didn't. It was off by 78 K (16%; +58 K) in 18 lowest reported temperatures of growth, against 47 K for guessing, and by 267 K (50%; +255 K) in 8 of decomposition, or 126 K (24%; +37 K) with graphite, against 86 K. Temperatures outside 50 to 650 °C count as those ends, and without graphite 9 of the 15 precursors didn't decompose below 650 °C. Most of the processes that grew the metal burn the ligands of Ru, Rh or Ir, and none confirms the model's growth from a chloride, or of a silicide or an aluminide.", "Against the tabulated enthalpies of 26 whole reactions of 12 precursors (halides, carbonyls and RuO₄), for each molecule of precursor, the mean absolute error was 1.57 eV (47% of the mean size) in rev-vdW-DF2, 1.59 (47%) in r²SCAN+rVV10, 1.94 (57%) in optB88-vdW and 1.76 (52%) in RPBE. Every one was too far uphill in every method, so the methods' spread doesn't show this error. VASP repeated three of them in all but RPBE, and was a further 0.05 to 0.36 eV uphill (2% to 13% of the error). In rev-vdW-DF2, 93 differences between them of over 0.3 eV (5.1 on average) were 15% off, and 95% had the right sign. So rev-vdW-DF2 missed our pass mark (0.5 eV and 15%). For 3 that burn two precursors' ligands, the mean absolute error was 5.53 eV (8.9% of the mean size) in rev-vdW-DF2, 4.46 (7.1%) in r²SCAN+rVV10, 5.67 (9.1%) in optB88-vdW and 4.88 (7.8%) in RPBE. So rev-vdW-DF2 missed our pass mark (the same).", "Against 15 barriers of small molecules on Ru, Rh, Ir and NiAl, derived from measurements (three are those of functionals that match molecular beams, one of them RPBE), the mean absolute error was 0.41 eV (46% of the mean size) in rev-vdW-DF2, 0.50 (55%) in r²SCAN+rVV10, 0.35 (39%) in optB88-vdW and 0.16 (18%) in RPBE. On average rev-vdW-DF2 put the 7 from the gas 0.56 eV (77%) too low, the 5 splittings on the surface 0.29 eV (31%) too low and the 3 recombinations 0.28 eV (22%) too high. In rev-vdW-DF2, 29 differences between them of over 0.2 eV (0.87 on average) were 58% off, and 86% had the right sign. So rev-vdW-DF2 missed our pass mark (0.2 eV and 25%, with differences under 50% off and 85% right in sign). RPBE met it. Trends between faces are barely tested. No measured case had a halogen, a precursor or a large ligand, or was on Mo or a silicide.", "Against 9 binding energies of H, O and small molecules on Ru, Rh and Ir, derived from measurements, the mean absolute error was 0.33 eV (29% of the mean size) in rev-vdW-DF2, 0.49 (43%) in r²SCAN+rVV10, 0.33 (29%) in optB88-vdW and 0.29 (25%) in RPBE. In rev-vdW-DF2, all of them were too strong. RPBE's error is mostly that of NH₃ and two alkanes, which it binds too weakly or not at all. In rev-vdW-DF2, 7 differences between them of over 0.2 eV (0.61 on average) were 25% off, and 100% had the right sign. So rev-vdW-DF2 missed our pass mark (0.2 eV and 25%, with differences under 50% off and 85% right in sign). Trends between faces are barely tested. No measured case had a halogen, a precursor or a large ligand, or was on Mo or a compound."], "this_network": {"fragments": 47, "steps": {"with a saddle": 69, "with an estimated top": 2}, "layers": 10}, "how_steps_are_given": "Each functional's list is the reaction energy and the barrier (electronic, in eV), and log10 of the rate constant per second at 200, 300 and 400 °C. All are for the bare face, and count from reactants that lie apart, so crowding changes them. A rate is the constant times each reactant's coverage, and a landing's is for one site at its dose's pressure. The bonds and the prefactor are rev-vdW-DF2's, and the prefactor goes with the electronic barrier at 300 °C. The lists of fastest steps rank only scissions, chosen transfers and desorption, and not additions or most other reverse steps, which may be faster.", "cycle": {"simulation": "rev-vdW-DF2's at 150 °C", "outcome": "unlimited growth, with solid C favoured", "its last cycle's balance for each Mo atom, to two figures, without traces but with side reactions, which an endless supply of gas can make huge": "Mo(CO)6(g) → Mo(s) + 6 CO(g)", "route": "One closed route along that cycle's net flows, for one unit of Mo. Others run beside it, so its net reaction needn't be the balance. On balance this route takes up no CH3CH2OH.", "net": {"reaction": "Mo(CO)6(g) → Mo(s) + 6 CO(g)", "electronic energy, and free energy at 200, 300 and 400 °C with each gas at 1 bar, in eV": {"rev-vdW-DF2": [5.08, 1.32, 0.61, -0.1], "r²SCAN+rVV10": [5.26, 1.5, 0.79, 0.09], "optB88-vdW": [5.06, 1.31, 0.59, -0.11], "RPBE": [4.55, 0.79, 0.07, -0.63]}, "agreement": "The functionals agree on the sign at 300 °C, where they differ by up to 0.72 eV, or 140% of its mean size.", "by_other_methods": {"about": "Enthalpy at 298 K, partly from measurement. The gases and the solid's free atoms are in each method, in Gaussians, with rev-vdW-DF2's vibrations. The atoms condense by their elements' measured enthalpies of sublimation (CRC Handbook, 2000), and a compound forms from its elements in rev-vdW-DF2. It has no spin–orbit coupling, whose lowering of a heavy atom would put deposition further downhill. No rate or simulation uses it. Against the tabulated enthalpies of 12 reductions of gaseous halides and oxides by H₂, the mean absolute error was 0.46 eV (20% of the mean size) in ωB97M-V, 0.55 (23%) in ωB97M(2) and 0.35 (15%) in CCSD(T). So ωB97M-V missed our pass mark (0.5 eV and 15%). On the 26 reactions by which the slabs' methods were checked, the mean absolute error was 0.72 eV (21% of the mean size) in ωB97M-V, 0.85 (25%) in ωB97M(2) and 0.32 (9.4%) in CCSD(T). On the 3 that burn ligands, the mean absolute error was 1.68 eV (2.7% of the mean size) in ωB97M-V, 1.68 (2.7%) in ωB97M(2) and 0.32 (2.1%) in CCSD(T) (on the 1 that gave a value). No scored case had Rh or Ir.", "enthalpy_at_25_°C_eV": {"CCSD(T)": 2.57, "ωB97M-V": 2.15, "ωB97M(2)": 3.05}}}, "doses": [{"dose": "Mo(CO)6", "sum": "Mo(CO)6(g) → Mo(s) + 6 CO(g)", "steps": [{"step": "Mo(CO)6(g) → Mo(CO)6*", "rev-vdW-DF2": [-4.69, 0.0, 3.7, 3.7, 3.6], "r²SCAN+rVV10": [-5.26, 0.0, 3.7, 3.7, 3.6], "optB88-vdW": [-4.4, 0.0, 3.7, 3.7, 3.6], "RPBE": [-2.05, 0.0, 3.7, 3.7, 3.6]}, {"step": "Mo(CO)6* → Mo(CO)5* + CO*", "rev-vdW-DF2": [-1.43, 0.08, 11.8, 12.0, 12.1], "r²SCAN+rVV10": [-1.57, 0.11, 11.6, 11.8, 11.9], "optB88-vdW": [-1.34, 0.03, 12.4, 12.5, 12.5], "RPBE": [-1.26, 0.0, 13.0, 13.1, 13.1], "bonds_at_the_saddle": "Mo–C 2.73 Å", "log10_prefactor": 12.7}, {"step": "Mo(CO)5* → Mo(CO)4* + CO*", "rev-vdW-DF2": [-0.79, 0.39, 8.1, 8.9, 9.4], "r²SCAN+rVV10": [-1.03, 0.36, 8.5, 9.2, 9.7], "optB88-vdW": [-0.76, 0.36, 8.4, 9.1, 9.6], "RPBE": [-0.68, 0.33, 8.8, 9.5, 9.9], "bonds_at_the_saddle": "Mo–C 3.11 Å", "log10_prefactor": 12.3}, {"step": "Mo(CO)4* → Mo(CO)3* + CO*", "rev-vdW-DF2": [0.22, 0.37, 8.9, 9.6, 10.1], "r²SCAN+rVV10": [0.22, 0.4, 8.6, 9.3, 9.9], "optB88-vdW": [0.22, 0.32, 9.4, 10.0, 10.5], "RPBE": [0.12, 0.19, 10.8, 11.2, 11.4], "bonds_at_the_saddle": "Mo–C 3.47 Å", "log10_prefactor": 12.9}, {"step": "Mo(CO)3* → Mo(CO)2* + CO*", "rev-vdW-DF2": [0.35, 0.42, 8.8, 9.6, 10.2], "r²SCAN+rVV10": [0.37, 0.45, 8.4, 9.3, 9.9], "optB88-vdW": [0.32, 0.38, 9.2, 9.9, 10.4], "RPBE": [0.21, 0.29, 10.2, 10.7, 11.1], "bonds_at_the_saddle": "Mo–C 2.82 Å", "log10_prefactor": 13.3}, {"step": "Mo(CO)2* → Mo(CO)* + CO*", "rev-vdW-DF2": [0.5, 0.5, 8.6, 9.3, 9.9], "r²SCAN+rVV10": [0.55, 0.55, 8.2, 9.3, 9.9], "optB88-vdW": [0.44, 0.44, 9.0, 9.7, 10.2], "RPBE": [0.39, 0.39, 8.8, 9.6, 10.1], "bonds_at_the_saddle": "Mo–C 3.05 Å", "log10_prefactor": 13.7}, {"step": "Mo(CO)* → Mo* + CO*", "rev-vdW-DF2": [0.2, 0.2, 11.1, 11.5, 11.8], "r²SCAN+rVV10": [0.17, 0.2, 10.9, 11.4, 11.7], "optB88-vdW": [0.16, 0.16, 11.9, 12.1, 12.3], "RPBE": [0.12, 0.12, 12.6, 12.9, 13.1], "bonds_at_the_saddle": "Mo–C 2.77 Å", "log10_prefactor": 13.3}, {"step": "CO* → CO(g)", "times": "6", "rev-vdW-DF2": [1.97, 1.97, -4.7, -1.1, 1.4], "r²SCAN+rVV10": [2.17, 2.17, -6.7, -2.8, -0.1], "optB88-vdW": [1.91, 1.91, -4.0, -0.5, 1.8], "RPBE": [1.45, 1.45, 0.9, 3.5, 5.3], "log10_prefactor": 16.2}, {"step": "Mo* → Mo(s)", "reaction_energy_eV": {"rev-vdW-DF2": -1.12, "r²SCAN+rVV10": -1.18, "optB88-vdW": -1.03, "RPBE": -0.99}}]}]}, "competing_reactions": {"fastest_steps_of_each_reactant_and_ligand": {"Mo(CO)6*": [{"step": "Mo(CO)6* → Mo(CO)5* + CO*", "values": "as above"}, {"step": "Mo(CO)6* → Mo(CO)6(g)", "rev-vdW-DF2": [4.69, 4.69, -30.9, -22.1, -16.0], "r²SCAN+rVV10": [5.26, 5.26, -37.0, -27.2, -20.3], "optB88-vdW": [4.4, 4.4, -27.9, -19.6, -13.8], "RPBE": [2.05, 2.05, -2.9, 1.0, 3.8], "log10_prefactor": 19.1}], "CH3CH2OH*": [{"step": "CH3CH2OH* → CH3CH2O* + H*", "rev-vdW-DF2": [-1.61, 0.24, 12.0, 12.2, 12.3], "r²SCAN+rVV10": [-1.72, 0.26, 11.8, 12.0, 12.2], "optB88-vdW": [-1.63, 0.26, 11.7, 12.0, 12.1], "RPBE": [-1.41, 0.29, 11.5, 11.7, 11.9], "bonds_at_the_saddle": "O–H 1.19 Å", "log10_prefactor": 14.3}, {"step": "CH3CH2OH* → CH3CH2OH(g)", "rev-vdW-DF2": [0.92, 0.92, 7.4, 9.0, 10.1], "r²SCAN+rVV10": [1.08, 1.08, 5.8, 7.7, 8.9], "optB88-vdW": [0.96, 0.96, 7.0, 8.7, 9.8], "RPBE": [0.14, 0.14, 13.0, 13.1, 13.1], "log10_prefactor": 17.1}, {"step": "CH3CH2OH* → CH3CHOH* + H*", "rev-vdW-DF2": [-0.47, 0.66, 7.1, 8.1, 8.8], "r²SCAN+rVV10": [-0.54, 0.69, 6.8, 7.8, 8.5], "optB88-vdW": [-0.39, 0.74, 6.3, 7.4, 8.2], "RPBE": [-0.23, 0.78, 5.8, 7.0, 7.8], "bonds_at_the_saddle": "C–H 1.49 Å", "log10_prefactor": 13.9}], "CO*": [{"step": "CO* → C* + O*", "rev-vdW-DF2": [-1.73, 0.83, 3.9, 5.4, 6.4], "r²SCAN+rVV10": [-1.88, 0.9, 3.1, 4.7, 5.8], "optB88-vdW": [-1.71, 0.82, 4.0, 5.4, 6.4], "RPBE": [-1.4, 1.03, 1.8, 3.6, 4.9], "bonds_at_the_saddle": "C–O 1.88 Å", "log10_prefactor": 12.7}, {"step": "CO* → CO(g)", "values": "as above"}]}, "the_precursor_alone": {"about": "One dose and purge of the precursor on the clean face at 400 °C, in rev-vdW-DF2's simulation.", "gases_given_off_less_taken_up_per_nm2": {"CO(g)": 100000, "Mo(CO)6(g)": -17000, "CO2(g)": 0.017}, "left_on_each_nm2": {"O*": 7.1, "C2*": 3.3, "C*": 0.6}, "one_of_its_routes": "Mo(CO)6(g) → Mo(s) + 6 CO(g)", "steps": [{"step": "Mo(CO)6(g) → Mo(CO)6*", "values": "as above"}, {"step": "Mo(CO)6* → Mo(CO)5* + CO*", "values": "as above"}, {"step": "Mo(CO)5* → Mo(CO)4* + CO*", "values": "as above"}, {"step": "Mo(CO)4* → Mo(CO)3* + CO*", "values": "as above"}, {"step": "Mo(CO)3* → Mo(CO)2* + CO*", "values": "as above"}, {"step": "Mo(CO)2* → Mo(CO)* + CO*", "values": "as above"}, {"step": "Mo(CO)* → Mo* + CO*", "values": "as above"}, {"step": "CO* → CO(g)", "times": "6", "values": "as above"}, {"step": "Mo* → Mo(s)", "values": "as above"}]}, "by_thermodynamics": {"about": "Each reactant's most favourable overall reaction by itself or with the film, whatever its rate, among the calculated solids and this network's gases, by rev-vdW-DF2's free energy at 300 °C.", "Mo(CO)6": {"reaction": "14 Mo(s) + Mo(CO)6(g) → 6 Mo2C(s) + 3 MoO2(s)", "electronic energy, and free energy at 200, 300 and 400 °C with each gas at 1 bar, in eV": {"rev-vdW-DF2": [-12.88, -11.18, -10.78, -10.4], "r²SCAN+rVV10": [-13.41, -11.72, -11.31, -10.93], "optB88-vdW": [-13.02, -11.33, -10.93, -10.54], "RPBE": [-7.84, -6.15, -5.75, -5.36]}, "agreement": "The functionals agree on the sign at 300 °C, where they differ by up to 5.56 eV, or 57% of its mean size."}, "CH3CH2OH": {"reaction": "9/2 Mo(s) + CH3CH2OH(g) → 2 Mo2C(s) + 1/2 MoO2(s) + 3 H2(g)", "electronic energy, and free energy at 200, 300 and 400 °C with each gas at 1 bar, in eV": {"rev-vdW-DF2": [-1.44, -2.97, -3.15, -3.34], "r²SCAN+rVV10": [-1.17, -2.7, -2.88, -3.07], "optB88-vdW": [-1.52, -3.05, -3.23, -3.42], "RPBE": [-0.39, -1.92, -2.1, -2.29]}, "agreement": "The functionals agree on the sign at 300 °C, where they differ by up to 1.13 eV, or 40% of its mean size."}}, "decomposition_in_the_gas": {"method": "Single points in Gaussian bases in our DFT code, on PBE0-D3(BJ) structures, for the single steps that a search with the learned potential OrbMol-v2 found likeliest. Saddles have transition-state theory's rates, and bonds that break without one a ceiling, from rejoining at every collision. The rates are for 10 Pa of the vapour in 100 Pa of N2, and are forward ones alone, so less is lost where the products rejoin. Surfaces, chains and routes of several steps aren't counted, and can be far faster. Against 5 measured rates of silanes' and aluminium alkyls' eliminations at high pressure, the rates were off by a mean factor of 18.1 in ωB97M-V, 19.8 in PBE0-D3(BJ) and 86.0 in r²SCAN-D4. As free-energy barriers, in ωB97M-V, 8 differences between them of over 0.2 eV (0.68 on average) were 29% off, and 100% had the right sign. So ωB97M-V missed our pass mark (tenfold, with differences under 50% off and 85% right in sign). No transition metal's rate was checked, nor the slowing at low pressure. These rates aren't in the simulation.", "Mo(CO)6": {"fastest_at_400_°C": "Mo(CO)6 → Mo(CO)5 + CO", "log10 of a ceiling on the calculated channels' forward rate per second at 200, 300 and 400 °C": {"ωB97M-V": [1.6, 4.4, 5.6], "PBE0-D3(BJ)": [0.0, 3.2, 5.1], "r²SCAN-D4": [0.0, 3.2, 5.1], "ωB97M(2)": [0.3, 3.5, 5.2], "CCSD(T)": [1.2, 4.1, 5.5]}}, "CH3CH2OH": {"fastest_at_400_°C": "CH3CH2OH → C2H4 + H2O", "log10 of the calculated channels' forward rate per second at 200, 300 and 400 °C": {"ωB97M-V": [-16.4, -11.2, -7.5], "PBE0-D3(BJ)": [-16.1, -10.9, -7.2], "r²SCAN-D4": [-14.7, -9.7, -6.2], "ωB97M(2)": [-16.9, -11.6, -7.8], "CCSD(T)": [-17.1, -11.8, -7.9]}}}}, "simulated_growth": {"about": "Simulated every 25 °C. Growth is the metal's atoms a nm² in the last cycle, and counts from 0.15. It's unlimited, as in chemical vapour deposition, if it's over 30 or if a dose of the precursor by itself still deposits over a quarter as much after 200 to 1,900 s of it, on the shared steps, which lack any traps or routes that this cycle's add. That deposit may then still be changing, by tenfold or more. What one reactant deposits otherwise is named at about that share, and etching is a net loss of the metal. Such rates assume an endless supply of gas. Self-limited growth needn't be saturated, since the cycle may clear the residues that stop a reactant by itself. A window is where growth is self-limited, the metal's share of the deposit is within 9 at.% of the film's, the precursor doesn't go on depositing with its residues, and no foreign solid is named. One is named only if it's favoured at the end of every dose (in unlimited growth, of the precursor's), among the elements and the incomplete set of compounds, nearly all binary, that were calculated. The face also has to hold over one atom a nm² of each of its foreign elements, even if only in whole ligands, so a solid may be favoured within a window too. Of several, the one that gains most for each of its atoms is named, though another may be more stable. All four functionals put every checked deposition from a halide, a carbonyl or RuO4 too far uphill, by about half of its enthalpy's mean size, so a lack of growth, or etching, may be false even where they agree.", "doubt": "The precursor's carbon has no sink in the model's main runs, so any that stays shuts the face, and limits the growth by assumption. A lack of deposition by the precursor alone, or a window's upper end, is therefore no sign that it's stable. In the other limit, if its carbon can also become graphite with no barrier, which may be too easy, the precursor alone first goes on depositing at 125 °C in rev-vdW-DF2. Only bare C atoms and chains become graphite, so any other fragments can jam the face, and delay that by over 100 K. Near or below the simulated amounts of O*, DFT's layers rebuild the face or react, so their saturation is unsure, and a real face may go on reacting.", "rev-vdW-DF2": {"°C": [100, 150, 200, 250, 300, 350, 400], "Mo in a cycle": [0.037, 0.15, 2.2, 0.11, 0, 24, 250], "Mo from the precursor alone, with no sink for its carbon": [0.036, 1.8, 47, 840, 240, 1100, 2200], "the same if its residues can form solids": [0.04, 1.9, 55, 1000, 10000, 270, 140], "Mo from the precursor alone, if its residues can form solids, and its carbon graphite, with no barrier": [0.04, 1.9, 55, 1000, 10000, 270, 140], "still_changing_in_the_last_cycle": "175 to 275 and 400 to 625 °C", "earlier_cycles_that_did_grow_where_the_last_doesn't,_if_ten_or_more": {"125 °C": 57, "250 °C": 90, "275 °C": 41, "300 °C": 22}, "C left in broken ligands by its first dose": [0, 0.16, 3.0, 4.6, 4.6, 4.5, 7.1], "at_125_°C_where_the_cycles_give_no_growth": {"left_on_each_nm2": {"O*": 10, "C*": 4.8, "C2*": 4.7, "H*": 1.7}, "most_limiting_step": "CO* → CO(g), in the dose and purge of Mo(CO)6. Its barrier on the bare face is 1.97 eV. Made ten times faster both ways, it raises the growth a few cycles later from 0.023 to 0.066, the most of 6 tried that pile up no residue. Over the last 20 of 200 more cycles the mean growth is 0.059 with that haste, and 0.02 without."}}, "r²SCAN+rVV10": {"°C": [100, 150, 200, 250, 300, 350, 400], "Mo in a cycle": [0, 0.11, 0.21, 1.7, 0.031, 0, 1.3], "Mo from the precursor alone, with no sink for its carbon": [0, 0.18, 5.0, 79, 850, 210, 1100], "the same if its residues can form solids": [0, 0.18, 5.0, 94, 1300, 9800, 1600], "Mo from the precursor alone, if its residues can form solids, and its carbon graphite, with no barrier": [0, 0.18, 5.0, 94, 1300, 9800, 1600], "still_changing_in_the_last_cycle": "150, 225 to 325, 475 to 575 and 625 to 650 °C", "earlier_cycles_that_did_grow_where_the_last_doesn't,_if_ten_or_more": {"150 °C": 42, "175 °C": 27, "300 °C": 60, "325 °C": 28, "350 °C": 15, "375 °C": 11}, "C left in broken ligands by its first dose": [0, 0.096, 0.3, 2.7, 4.6, 4.5, 4.4], "at_175_°C_where_the_cycles_give_no_growth": {"left_on_each_nm2": {"O*": 9.6, "C2*": 5.4, "C*": 3.5, "H*": 2.3}, "most_limiting_step": "CO* → CO(g), in the dose and purge of Mo(CO)6. Its barrier on the bare face is 2.17 eV. Made ten times faster both ways, it raises the growth a few cycles later from 0.039 to 0.11, the most of 6 tried that pile up no residue. Over the last 20 of 200 more cycles the mean growth is 0.098 with that haste, and 0.036 without."}}, "optB88-vdW": {"°C": [100, 150, 200, 250, 300, 350, 400], "Mo in a cycle": [0.13, 0.68, 2.3, 0, 0, 10, 510], "Mo from the precursor alone, with no sink for its carbon": [0.1, 6.4, 170, 2700, 240, 1300, 2600], "Mo from the precursor alone, if its residues can form solids, and its carbon graphite, with no barrier": [0.1, 6.8, 180, 3000, 100, 32, 11], "still_changing_in_the_last_cycle": "100, 175 to 250, 375 to 475 and 525 to 625 °C", "earlier_cycles_that_did_grow_where_the_last_doesn't,_if_ten_or_more": {"100 °C": 49, "125 °C": 12, "225 °C": 99, "250 °C": 39, "275 °C": 18}, "C left in broken ligands by its first dose": [0, 0.42, 4.6, 4.6, 4.5, 7.0, 7.1], "at_125_°C_where_the_cycles_give_no_growth": {"left_on_each_nm2": {"O*": 11, "C2*": 5.4, "C*": 3.5, "H*": 0.2}, "most_limiting_step": "CO* → CO(g), in the dose and purge of Mo(CO)6. Its barrier on the bare face is 1.91 eV. Made ten times faster both ways, it raises the growth a few cycles later from 0.11 to 0.34, the most of 4 tried that pile up no residue. Over the last 20 of 200 more cycles the mean growth is 0.3 with that haste, and 0.098 without."}}, "RPBE": {"°C": [100, 150, 200, 250, 300, 350, 400], "Mo in a cycle": [81, 1600, 4400, 1400, 120, 6.2, 1.9], "Mo from the precursor alone, with no sink for its carbon": [84, 1900, 130, 87, 83, 51, 91], "Mo from the precursor alone, if its residues can form solids, and its carbon graphite, with no barrier": [88, 1900, 140, 45, 22, 12, 7.6], "still_changing_in_the_last_cycle": "175 to 575 °C", "C left in broken ligands by its first dose": [0.14, 2.7, 2.3, 3.9, 3.9, 3.6, 3.5]}, "rev-vdW-DF2, if every adsorbate crowds every other": {"50 to 100 °C": "no growth of Mo, with solid MoC favoured", "125 to 250 °C": "unlimited growth, with solid C favoured", "275 to 300 °C": "unlimited growth, with solid C favoured; the precursor by itself deposits more if its residues can form Mo2C", "325 to 650 °C": "unlimited growth, with solid C favoured"}}, "one_simulated_cycle": {"about": "Cycle 100 of rev-vdW-DF2's simulation at 150 °C, on each nm². Only the largest amounts are given.", "doses": [{"dose": "Mo(CO)6", "gases_given_off_less_taken_up": {"CO(g)": 0.91, "Mo(CO)6(g)": -0.15}, "left_after_its_purge": {"O*": 11, "C2*": 5.5, "C*": 3.3, "H*": 0.14}}, {"dose": "CH3CH2OH", "gases_given_off_less_taken_up": {}, "left_after_its_purge": {"O*": 11, "C2*": 5.5, "C*": 3.3, "H*": 0.14}}]}, "simulated_window_up_to_400_°C": {"rev-vdW-DF2": "none", "r²SCAN+rVV10": "none", "optB88-vdW": "none", "RPBE": "none", "agreement": "No functional has one.", "rev-vdW-DF2, if every adsorbate crowds every other": "none"}}